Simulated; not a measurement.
{"formula": "Ti2NiPd6", "space_group": "Fmmm", "property": "electric field gradients and quadrupole couplings", "method": {"name": "r²SCAN", "program": "our DFT code", "known_error": "In our tests on 74 crystals, 83 quadrupole couplings of various elements lay typically 10% from the measured ones, and within 25% four times in five, though small ones can be far off."}, "notes": ["The gradients are for atoms at rest. Vzz is the tensor's principal value of largest size. A coupling is the size of eQVzz/h, for the isotope's tabulated quadrupole moment Q (Stone, IAEA, INDC(NDS)-0833, 2021). A site's number counts its element's sites in the structure's order.", "The gradient at Ni is less sure than the known error says. In our repeats of gradients over 0.3 × 10²¹ V/m² that passed our other checks, our DFT code's and VASP's sizes differed by over a quarter at 17 of 48 sites of Ni and 12 of 44 of Ir, against 4% of all others."], "caution": "Some of these results are doubtful; see the notes after them.", "structure": {"cell": {"a": 3.939, "b": 11.153, "c": 11.901}, "sites": [["Ti", "8i", 0, 0, 0.3535], ["Ni", "4a", 0, 0, 0], ["Pd", "8h", 0, 0.3363, 0], ["Pd", "16m", 0, 0.1526, 0.1693]], "relaxed_in": "r²SCAN", "starting_structure": "a calculated one from the Alexandria database"}, "values": {"sites": {"Ti": {"Vzz_1e21_V_per_m2": 0.55, "asymmetry": 0.0, "Vzz_axis": "along c", "isotope": "49Ti", "quadrupole_coupling_size_MHz": 3.28, "highest_NQR_line_MHz": 0.702}, "Ni": {"Vzz_1e21_V_per_m2": -4.76, "asymmetry": 0.2, "isotope": "61Ni", "quadrupole_coupling_size_MHz": 18.6, "highest_NQR_line_MHz": 9.38}, "Pd1": {"Vzz_1e21_V_per_m2": -6.72, "asymmetry": 0.27, "isotope": "105Pd", "quadrupole_coupling_size_MHz": 107, "highest_NQR_line_MHz": 31.7}, "Pd2": {"Vzz_1e21_V_per_m2": -5.55, "asymmetry": 0.44, "isotope": "105Pd", "quadrupole_coupling_size_MHz": 88.6, "highest_NQR_line_MHz": 25.7}}}, "ground_state": {"method": "r²SCAN", "program": "our DFT code", "energy_above_hull_meV_per_atom": 51, "magnetic_order": "none"}, "notes_on_the_results": {"notes": ["The gradient at Pd1 and Pd2 is what is left of large parts that cancel. In our repeats of gradients over 0.3 × 10²¹ V/m² that passed our other checks, our DFT code's and VASP's sizes differed by over a quarter at 3 of 36 sites of Pd and 12 of 55 of Pt.", "At Ni, Pd1 and Pd2, a coarser mesh of k-points may change the gradient by up to a quarter, or by 0.04 × 10²¹ V/m² where it is small."]}, "run_times": {"this_property": ["Our DFT code, r²SCAN single point with electric field gradients, 2 runs (9 atoms): 20 s (1,536 k-points) and 36 s (3,000 k-points) on 16 vCPUs (AMD EPYC)."]}}